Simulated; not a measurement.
{"title": "The residual resistivity of NiSi (MnP type) with C between the sites (begun at the place that a DFT search chose), 6.2 for each 100 of all its sites", "composition, at.%": {"Ni": 47.1, "Si": 47.1, "C": 5.9}, "the perfect crystal": "NiSi (MnP type), Pnma (62)", "series": ["The residual resistivity of NiSi (MnP type) with C between the sites (begun at the place that a DFT search chose)", "The residual resistivity of NiSi (MnP type) with defects, about 6 for each 100 of all the crystal's sites", "The residual resistivity of conductors with C between the sites, about 6 for each 100 of all the crystal's sites"], "method": "The Kubo–Greenwood formula, summed by our own script on the levels and velocities of plane-wave PAW DFT in VASP 6.6.1, in r²SCAN, PBEsol and LDA, all on structures that PBEsol relaxed at 520 eV on 2×2×2 k-points. Each method has one self-consistent run on each cell, on 8 other inequivalent k-points, at 400 eV, with a Gaussian smearing of 0.1 eV and the PBE PAW datasets C, Si and Ni. These cells have no spin, since PBEsol, begun with parallel moments, had kept none over 0.15 μB by the end of its relaxation, though its iterations can lose weak ones. A periodic cell conducts perfectly by itself, so each one's conductivity, as a mean over directions, was summed with an added scattering rate η of 0.1 to 0.5 eV (a Lorentzian's half width), and fitted to 1/(ρ + aη) + cη. The result is the cells' mean ρ, and the extrapolation is our own. The atoms are at rest, so it leaves out phonons, as well as grain boundaries, surfaces, spin–orbit coupling and localisation beyond the cell.", "structures found by": "Three supercells of different shapes each had 96 Ni and 96 Si sites. In each, 12 C atoms were put at random, but at least 2.45 Å apart, on images of one place. That place is the lowest that our other runs' first search by DFT found for a lone one, as the learned potential PET-MAD then relaxed it. The potential's own search chose another. Each cell was shaken and relaxed on PET-MAD, and PBEsol then relaxed its atoms and its cell. The disorder is frozen in, and wasn't annealed. We didn't calculate whether the crystal would hold so much, or would hold it in this form, so a real film may instead have other defects, clusters or a second phase.", "our tests": "We compared about 680 of our results with about 3 defects for each 100 sites, in PBEsol, with the dilute limit by another method and program, which they needn't match exactly. In hosts with ample carriers, about 530 defects with no spin gave a median of 0.99 times that limit, with four fifths between 0.78 and 1.22 times, and all between 0.3 and 2.5. Another 70 weak scatterers, whose limit is under 5 µΩ·cm, gave 0.8 to 2.3 times, and 34 that were run with spin 0.2 to 1.9. In semimetals and other hosts with few carriers, 46 gave 0.1 to 3.3 times. That leaves out the cases that we call unresolved and ten whose guests lay in another place, and no larger amount was compared. The functionals share these errors, so their spread is no bound on them.", "lab check": "This method narrowly passed its lab check on crystals. r²SCAN (or PBEsol, for three with moments) was off by a factor of 1.32 on average, where our limit for passing is 1.35, against the measured residual resistivities of 21 crystals with 2 to 26% of vacancies or solutes. It gave 0.6 to 1.3 times the measured value, but 3.5 times for one nitride whose perfect crystal is unstable. It put in the right order all ten pairs that differ only in amount, and whose measured values differ by over 20%. None had interstitials or exchanged atoms, and none was of NiAl, TiN, Ru, Mo, Rh or Ir.", "doubts": ["Some of these results are doubtful; see the notes after them."], "results": {"r²SCAN": {"the residual resistivity, in µΩ·cm": 148, "the same from each cell alone, µΩ·cm": [147, 141, 156], "the same from η of 0.2 to 0.6 eV, µΩ·cm": 149, "the same for the perfect crystal, which should give zero, µΩ·cm": 0.9, "states at the Fermi level, per eV and atom": 0.31, "the perfect crystal's states there": 0.26}, "PBEsol": {"the residual resistivity, in µΩ·cm": 142, "the same from each cell alone, µΩ·cm": [142, 135, 148], "the same from η of 0.2 to 0.6 eV, µΩ·cm": 143, "the same for the perfect crystal, which should give zero, µΩ·cm": 0.9, "states at the Fermi level, per eV and atom": 0.33, "the perfect crystal's states there": 0.27}, "LDA": {"the residual resistivity, in µΩ·cm": 140, "the same from each cell alone, µΩ·cm": [140, 135, 147], "the same from η of 0.2 to 0.6 eV, µΩ·cm": 141, "the same for the perfect crystal, which should give zero, µΩ·cm": 0.9, "states at the Fermi level, per eV and atom": 0.33, "the perfect crystal's states there": 0.27}}, "the methods' range, as % of their mean": 6, "the resistivity over the number of defects for each 100 of all the sites, µΩ·cm": {"r²SCAN": 24, "PBEsol": 23, "LDA": 22}, "each element's rough share of the states at the Fermi level within the atoms' spheres, in r²SCAN, %": {"Ni": 80, "Si": 16, "C": 4}, "cells with as many guests that began elsewhere (each has its own random arrangements)": {"begun at the place that a learned potential chose": {"r²SCAN": {"their mean energy over these cells', eV for each guest": 0.04, "the residual resistivity, in µΩ·cm": 141}, "PBEsol": {"their mean energy over these cells', eV for each guest": 0.06, "the residual resistivity, in µΩ·cm": 136}, "LDA": {"their mean energy over these cells', eV for each guest": 0.07, "the residual resistivity, in µΩ·cm": 135}}}, "the relaxed cells, in PBEsol": {"density, g/cm³": 5.94, "the perfect crystal's density, g/cm³": 6.09, "swelling over the perfect crystal with as many sites, % by volume (unsure by 0.5 points or more)": 4.3, "a guest's mean number of host atoms within 1.25 times its distance from the second nearest": {"Si": 2.8, "Ni": 3.0}, "the largest principal strain of any cell against the perfect crystal, at equal volumes, % (unsure by up to 2 points)": 4.1, "rms move of the atoms from their sites, Å": 0.2, "shortest and typical distance from an atom of the first element to the nearest of the second, Å": {"C–C": [2.99, 4.1], "C–Ni": [1.88, 1.92], "C–Si": [1.8, 1.83], "Ni–Ni": [2.49, 2.59], "Ni–Si": [2.17, 2.27], "Si–Si": [2.45, 2.64]}}, "the first cell": {"vectors, Å": [[0.004, 7.165, -11.447], [-10.158, -6.739, -5.468], [-10.193, 6.771, 5.494]], "atoms, Å": [["C", -10.05, 9.64, -7.92], ["C", -10.14, -0.9, -7.78], ["C", -10.22, 5.96, -7.96], ["C", -15.45, 4.72, -9.35], ["C", -10.22, 9.33, -2.44], ["C", -5.03, 2.52, -7.9], ["C", -5.06, 1.13, -3.44], ["C", -7.57, 4.03, 0.55], ["C", -12.72, -2.76, -4.95], ["C", -12.77, 6.53, -6.38], ["C", -5.11, -2.75, -3.42], ["C", -15.25, 1.18, -3.54], ["Si", -14.23, 1.0, -5.12], ["Si", -13.86, 2.55, -2.51], ["Si", -11.04, 2.61, -0.58], ["Si", -11.83, 1.01, -3.45], ["Si", -14.08, 0.72, 0.32], ["Si", -13.9, 9.89, -8.34], ["Si", -11.13, 9.78, -6.37], ["Si", -11.94, 8.1, -9.24], ["Si", -14.33, 4.64, -10.87], ["Si", -13.7, 6.3, -8.04], ["Si", -11.0, 6.07, -6.18], ["Si", -11.56, 4.63, -8.95], ["Si", -14.41, 4.51, -5.32], ["Si", -13.59, 5.96, -2.37], ["Si", -11.17, 5.94, -0.56], ["Si", -11.78, 4.36, -3.31], ["Si", -14.36, 4.21, 0.4], ["Si", -3.33, -0.79, -2.25], ["Si", -11.16, 13.2, -6.47], ["Si", -11.84, 4.27, 2.2], ["Si", -14.15, 7.77, -5.36], ["Si", -3.21, 2.73, -8.04], ["Si", -11.13, 9.5, -0.75], ["Si", -11.58, 8.0, -3.43], ["Si", -9.27, -2.61, -5.0], ["Si", -8.6, -0.81, -2.3], ["Si", -6.09, 6.36, -11.72], ["Si", -6.92, -2.53, -3.22], ["Si", -9.19, 1.22, -10.87], ["Si", -8.44, 2.69, -8.0], ["Si", -6.01, 2.76, -6.26], ["Si", -6.41, 1.25, -8.86], ["Si", -9.23, 1.0, -5.15], ["Si", -8.48, 2.69, -2.39], ["Si", -6.22, 2.69, -0.48], ["Si", -6.88, 0.93, -3.33], ["Si", -9.3, 0.86, 0.34], ["Si", -8.25, 9.57, -8.02], ["Si", -6.03, 9.64, -6.34], ["Si", -6.67, 7.85, -8.97], ["Si", -9.26, 4.56, -10.85], ["Si", -8.4, 6.18, -8.07], ["Si", -5.96, 6.15, -6.23], ["Si", -6.77, 4.57, -9.04], ["Si", -9.23, 4.36, -5.11], ["Si", -8.53, 6.11, -2.57], ["Si", -5.89, 6.11, -0.66], ["Si", -6.7, 4.47, -3.46], ["Si", -9.39, 4.3, 0.4], ["Si", -8.6, 6.01, 3.15], ["Si", -16.2, 6.41, -11.87], ["Si", -6.64, 4.26, 2.22], ["Si", -9.33, 7.89, -5.26], ["Si", -8.38, 9.47, -2.5], ["Si", -16.29, 2.85, -6.25], ["Si", -6.69, 7.84, -3.47], ["Si", -9.23, 7.69, 0.39], ["Si", -18.73, 2.68, -2.47], ["Si", -16.18, 2.51, -0.65], ["Si", -17.07, 1.04, -3.39], ["Si", -9.22, 11.47, -5.51], ["Si", -18.78, 6.32, -8.1], ["Si", -16.15, 6.29, -6.22], ["Si", -17.24, 4.63, -9.12], ["Si", -4.04, 0.98, -5.04], ["Si", -3.65, 2.51, -2.44], ["Si", -11.34, -4.07, -5.82], ["Si", -1.68, 1.06, -3.36], ["Si", -4.26, 0.75, 0.55], ["Si", -13.67, 2.84, -13.53], ["Si", -11.06, 2.92, -11.78], ["Si", -11.75, 1.16, -14.43], ["Si", -4.11, 4.67, -10.92], ["Si", -3.46, 6.24, -8.06], ["Si", -11.03, -0.47, -11.77], ["Si", -1.68, 4.66, -9.09], ["Si", -4.11, 4.54, -5.34], ["Si", -13.62, -0.62, -8.03], ["Si", -11.09, -0.62, -6.16], ["Si", -11.58, -2.13, -8.86], ["Si", -14.55, -2.56, -5.1], ["Si", -13.5, -0.87, -2.29], ["Si", -11.16, 6.41, -11.98], ["Si", -11.74, -2.57, -3.27], ["Si", -14.3, 1.15, -10.74], ["Si", -13.62, 2.79, -8.01], ["Si", -11.14, 2.66, -6.05], ["Si", -11.85, 1.24, -9.0], ["Si", -9.33, -5.87, -5.06], ["Si", -8.52, 2.91, -13.64], ["Si", -5.97, 3.01, -11.87], ["Si", -16.96, 8.01, -9.04], ["Si", -9.24, -2.17, -10.73], ["Si", -8.32, -0.66, -7.91], ["Si", -6.06, -0.82, -5.99], ["Si", -16.93, 4.51, -3.37], ["Ni", -15.13, 0.66, -1.72], ["Ni", -12.82, 2.81, -4.64], ["Ni", -10.21, 2.65, -3.87], ["Ni", -12.58, 1.05, -1.27], ["Ni", -15.26, 8.02, -7.52], ["Ni", -12.77, 2.6, 0.91], ["Ni", -10.26, 2.54, 1.63], ["Ni", -12.78, 8.38, -7.1], ["Ni", -15.25, 4.48, -7.48], ["Ni", -12.71, 6.14, -10.24], ["Ni", -10.28, 6.5, -9.82], ["Ni", -12.7, 4.49, -6.83], ["Ni", -15.24, 4.31, -1.77], ["Ni", -12.8, 5.96, -4.51], ["Ni", -10.27, 6.15, -4.03], ["Ni", -12.7, 4.19, -1.15], ["Ni", -5.04, 4.9, -13.01], ["Ni", -12.76, 5.99, 1.0], ["Ni", -10.27, 6.02, 1.64], ["Ni", -12.69, 11.37, -7.01], ["Ni", -4.96, 0.71, -7.12], ["Ni", -12.79, 9.61, -4.75], ["Ni", -10.24, 9.88, -4.31], ["Ni", -12.64, 7.72, -1.19], ["Ni", -10.13, 4.63, -13.09], ["Ni", -7.75, -0.82, -4.53], ["Ni", -5.06, -0.83, -3.81], ["Ni", -7.61, 4.65, -12.45], ["Ni", -10.12, 1.12, -7.42], ["Ni", -7.61, 2.8, -10.23], ["Ni", -5.11, 3.08, -9.73], ["Ni", -7.53, 1.01, -6.65], ["Ni", -10.12, 0.93, -1.85], ["Ni", -7.66, 2.71, -4.62], ["Ni", -5.11, 2.96, -4.18], ["Ni", -7.58, 0.92, -1.12], ["Ni", -10.27, 7.83, -7.48], ["Ni", -7.69, 2.22, 1.25], ["Ni", -5.17, 2.46, 1.8], ["Ni", -7.54, 7.81, -6.74], ["Ni", -10.09, 4.15, -7.26], ["Ni", -7.77, 6.27, -10.28], ["Ni", -5.14, 6.21, -9.56], ["Ni", -7.57, 4.47, -6.77], ["Ni", -10.09, 4.32, -1.82], ["Ni", -7.68, 6.17, -4.73], ["Ni", -5.14, 6.17, -4.03], ["Ni", -7.54, 4.56, -1.31], ["Ni", -10.15, 11.56, -7.7], ["Ni", -7.66, 6.0, 0.94], ["Ni", -15.24, -0.79, -3.87], ["Ni", -7.55, 11.49, -7.03], ["Ni", -10.12, 7.49, -1.72], ["Ni", -7.74, 9.5, -4.77], ["Ni", -15.32, 2.79, -9.58], ["Ni", -7.55, 7.72, -1.21], ["Ni", -10.22, 7.83, 3.7], ["Ni", -17.96, 2.83, -4.68], ["Ni", -15.43, 3.01, -4.12], ["Ni", -17.82, 0.98, -1.16], ["Ni", -10.15, 11.31, -2.01], ["Ni", -17.92, 6.45, -10.4], ["Ni", -15.27, 6.61, -9.73], ["Ni", -17.79, 4.61, -6.86], ["Ni", -5.04, 0.68, -1.57], ["Ni", -2.54, 2.82, -4.65], ["Ni", -10.23, -3.99, -9.53], ["Ni", -2.53, 0.95, -1.08], ["Ni", -5.02, 7.89, -7.46], ["Ni", -12.84, -4.55, -4.2], ["Ni", -10.22, -4.28, -3.68], ["Ni", -12.65, 1.18, -12.27], ["Ni", -5.01, 4.53, -7.52], ["Ni", -2.58, 6.36, -10.34], ["Ni", -10.22, -0.44, -15.19], ["Ni", -2.45, 4.55, -6.85], ["Ni", -5.03, 4.3, -1.86], ["Ni", -12.72, -0.54, -10.22], ["Ni", -10.19, -0.33, -9.62], ["Ni", -12.69, -2.21, -6.79], ["Ni", -15.19, 4.64, -13.03], ["Ni", -12.7, -0.79, -4.52], ["Ni", -10.21, -0.73, -3.96], ["Ni", -12.64, 4.59, -12.46], ["Ni", -15.2, 1.12, -7.33], ["Ni", -12.74, 2.97, -10.25], ["Ni", -10.17, 2.83, -9.56], ["Ni", -12.7, 1.06, -6.76], ["Ni", -10.06, 1.24, -13.02], ["Ni", -7.68, -4.31, -4.47], ["Ni", -15.33, 2.17, 1.46], ["Ni", -7.53, 1.21, -12.36], ["Ni", -10.15, -2.75, -7.13], ["Ni", -7.62, -0.48, -10.14], ["Ni", -15.3, 6.19, -3.97], ["Ni", -7.56, -2.54, -6.59]]}, "notes_on_the_results": {"doubts": ["A cell changed its shape by 4%, which a film's surroundings might not allow.", "A relaxation stopped early, with forces of up to 0.16 eV/Å and pressures of up to 0.6 GPa."]}, "run_times": ["relaxations with the learned potential PET-MAD, and not DFT, 5 runs (57 to 204 atoms): 23 to 248 s each on 4 vCPUs (AMD EPYC).", "PBEsol test for moments, in VASP, 4 runs (192 to 204 atoms): 892 to 1,610 s each on 32 vCPUs (AMD EPYC, Intel Xeon).", "PBEsol relaxation, in VASP, 9 runs (192 to 204 atoms): 845 to 7,479 s each on 32 vCPUs (AMD EPYC, Intel Xeon).", "r²SCAN single point with optical matrix elements, in VASP, 6 runs (192 to 204 atoms): 1,373 to 4,186 s each on 32 vCPUs (AMD EPYC, Intel Xeon).", "PBEsol single point with optical matrix elements, in VASP, 6 runs (192 to 204 atoms): 1,057 to 2,843 s each on 32 vCPUs (AMD EPYC, Intel Xeon).", "LDA single point with optical matrix elements, in VASP, 6 runs (192 to 204 atoms): 983 to 1,858 s each on 32 vCPUs (AMD EPYC, Intel Xeon)."]}